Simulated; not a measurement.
{"formula": "CaYCu10", "space_group": "Pmmm", "property": "electric field gradients and quadrupole couplings", "method": {"name": "r²SCAN", "program": "dft", "known_error": "In our tests on 74 crystals, 83 quadrupole couplings of various elements lay typically 10% from the measured ones, and within 25% four times in five, though small ones can be far off."}, "notes": ["The gradients are for atoms at rest. Vzz is the tensor's principal value of largest size. A coupling is the size of eQVzz/h, for the isotope's tabulated quadrupole moment Q (Stone, IAEA, INDC(NDS)-0833, 2021). A site's number counts its element's sites in the structure's order."], "caution": "Some of these results are doubtful; see the notes after them.", "values": {"sites": {"Ca": {"Vzz_1e21_V_per_m2": 2.88, "asymmetry": 0.16, "isotope": "43Ca", "quadrupole_coupling_size_MHz": 2.84, "highest_NQR_line_MHz": 0.608}, "Y": {"Vzz_1e21_V_per_m2": 6.64, "asymmetry": 0.15}, "Cu1": {"Vzz_1e21_V_per_m2": 4.67, "asymmetry": 0.66, "Vzz_axis": "along b", "isotope": "63Cu", "quadrupole_coupling_size_MHz": 24.8, "highest_NQR_line_MHz": 13.3}, "Cu2": {"Vzz_1e21_V_per_m2": 4.69, "asymmetry": 0.64, "Vzz_axis": "along b", "isotope": "63Cu", "quadrupole_coupling_size_MHz": 25.0, "highest_NQR_line_MHz": 13.3}, "Cu3": {"Vzz_1e21_V_per_m2": -3.34, "asymmetry": 0.06, "Vzz_axis": "along a", "isotope": "63Cu", "quadrupole_coupling_size_MHz": 17.8, "highest_NQR_line_MHz": 8.88}, "Cu4": {"Vzz_1e21_V_per_m2": -3.35, "asymmetry": 0.18, "Vzz_axis": "along a", "isotope": "63Cu", "quadrupole_coupling_size_MHz": 17.8, "highest_NQR_line_MHz": 8.95}, "Cu5": {"Vzz_1e21_V_per_m2": 4.83, "asymmetry": 0.63, "Vzz_axis": "at 89° to its shortest bond (to Cu)", "isotope": "63Cu", "quadrupole_coupling_size_MHz": 25.7, "highest_NQR_line_MHz": 13.7}}}, "structure": {"cell": {"a": 4.011, "b": 5.029, "c": 8.702}, "sites": [["Ca", "1a", 0, 0, 0], ["Y", "1g", 0, 0.5, 0.5], ["Cu", "1d", 0.5, 0, 0.5], ["Cu", "1f", 0.5, 0.5, 0], ["Cu", "2q", 0, 0, 0.3343], ["Cu", "2r", 0, 0.5, 0.1673], ["Cu", "4v", 0.5, 0.2533, 0.2538]], "relaxed_in": "r²SCAN", "starting_structure": "a calculated one from the Alexandria database"}, "ground_state": {"method": "r²SCAN", "program": "dft", "energy_above_hull_meV_per_atom": 2, "magnetic_order": "none"}, "notes_on_the_results": {"notes": ["By Löwdin's projections, Cu1's d orbitals hold 9.77 electrons, and dxy + dx²−y² − (dxz + dyz)/2 − dz² is −0.01, with z along the axis of Vzz; Cu2's d orbitals hold 9.78 electrons, and dxy + dx²−y² − (dxz + dyz)/2 − dz² is −0.02, with z along the axis of Vzz; Cu5's d orbitals hold 9.77 electrons, and dxy + dx²−y² − (dxz + dyz)/2 − dz² is −0.01, with z along the axis of Vzz. These counts move charge from anions to cations, so they compare only between sites with like neighbours, and to about 0.03 electron. A positive imbalance makes Vzz more positive, but uneven p orbitals, which aren't counted, often outweigh it.", "At Ca and Y, a coarser mesh of k-points may change the gradient by up to a quarter, or by 0.04 × 10²¹ V/m² where it is small."]}, "run_times": {"this_property": ["r²SCAN single point with electric field gradients (12 atoms, 1,080 k-points): 30 s on 16 vCPUs (AMD EPYC).", "r²SCAN single point with electric field gradients (12 atoms, 504 k-points): 55 s on 4 vCPUs (AMD EPYC).", "r²SCAN single point (12 atoms, 504 k-points): 67 s on 4 vCPUs (AMD EPYC).", "Together these used 16 vCPU-minutes."]}}